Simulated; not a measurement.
{"formula": "NaCu2PaCl8", "space_group": "P-1", "property": "band gap", "method": {"name": "HSE06, without phonons or spin–orbit coupling, but for the values that name the coupling", "program": "dft", "known_error": "In our three tests on gaps that end in an empty f level, HSE06 without spin–orbit coupling lay 0 to 1.1 eV above the measured optical gap."}, "notes": ["The change that spin–orbit coupling makes to the gap is from HSE06 made self-consistent with it.", "Coordinates of k are in the reciprocal axes of the conventional cell.", "The remaining notes are on the crystal's structure and ground state.", "Few compounds of Pa have been made, so a missing competing phase is likelier than usual.", "r²SCAN binds monovalent Cu in halides too weakly against divalent Cu and the metal, by 0.3 to 0.5 eV for each Cu atom in our tests against measurement. So it makes the real CuCl, CuBr and CuI unstable, and halides with less Cu too stable."], "structure": {"cell": {"a": 6.242, "b": 7.254, "c": 7.991, "alpha": 73.31, "beta": 88.55, "gamma": 62.05}, "sites": [["Na", "1a", 0, 0, 0], ["Cu", "2i", 0.0236, 0.6161, 0.8195], ["Pa", "1b", 0, 0, 0.5], ["Cl", "2i", 0.2126, 0.2512, 0.9625], ["Cl", "2i", 0.2029, 0.2485, 0.4433], ["Cl", "2i", 0.2936, 0.76, 0.3295], ["Cl", "2i", 0.3004, 0.7477, 0.7917]], "relaxed_in": "r²SCAN+rVV10", "starting_structure": "a calculated one from the Alexandria database"}, "values": {"band_gap_eV": 1.93, "gap_type": "direct", "valence_top_at": "zone-boundary point k = (0.5, 0.5, 0)", "conduction_bottom_at": "zone-boundary point k = (0.5, 0.5, 0)", "least_direct_gap_eV": 1.93, "band_gap_with_spin_orbit_eV": 1.73, "gap_type_with_spin_orbit": "indirect, but nearly direct", "least_direct_gap_with_spin_orbit_eV": 1.74}, "ground_state": {"method": "r²SCAN+rVV10", "program": "dft", "energy_above_hull_meV_per_atom": 32, "band_gap_eV": 0.69, "band_gap_with_spin_orbit_eV": 0.53, "magnetic_order": "none"}, "notes_on_the_results": {"notes": ["The valence bands are as high at the zone-boundary point k = (0, 0, 0.5), to within 0.01 eV.", "The conduction bands are as low at the zone-boundary point k = (0.5, 0, 0), to within 0.01 eV.", "The coupling changes the ground state's gap by at most a third, and on average narrows its direct gaps by under a third of the least one, so the bands are taken not to be inverted by it."]}, "run_times": {"this_property": ["HSE06 single point with band energies (12 atoms, 60 k-points, bands at 9 k-points): 3.3 min on 32 vCPUs (Intel Xeon).", "HSE06 single point with band energies, 2 runs (12 atoms, bands at 9 k-points): 1.9 min (18 k-points) and 4.1 min (36 k-points) on 16 vCPUs (Intel Xeon).", "HSE06+SOC single point with band energies (12 atoms, 36 k-points, bands at 4 k-points): 34 min on 32 vCPUs (Intel Xeon).", "Together these used 22 vCPU-hours."]}}